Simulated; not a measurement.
{"formula": "Cu2InGaTe4", "space_group": "I-4", "property": "Bader charges", "method": {"name": "r²SCAN+rVV10, with Bader's analysis of the density", "program": "our DFT code", "known_error": "In our tests on over 100 crystals, our DFT code's and VASP's mean charges of an element differed by 0.01 e in the median, and by about 0.3 e at most, in perchlorates, where our DFT code's match a calculation with all the electrons."}, "notes": ["A Bader charge is not an oxidation state: in a salt it's usually smaller, and in an alloy it also counts how the atoms share the space.", "Our own script averages the atoms' charges, and gives any maximum of the density on a bond between two like atoms of a non-metal or metalloid to those atoms.", "The values leave out spin–orbit coupling.", "The remaining notes are on the crystal's structure and ground state.", "r²SCAN+rVV10 puts Cu's and Ag's filled d levels too high, so such a compound's gap is typically 0.6 to 1.1 eV too narrow, and can close.", "With spin–orbit coupling a gap in r²SCAN+rVV10 is usually too narrow, so it needn't be nearer the real one than the gap without."], "structure": {"cell": {"a": 6.096, "c": 12.202}, "sites": [["Cu", "2a", 0, 0, 0], ["Cu", "2c", 0, 0.5, 0.25], ["In", "2b", 0, 0, 0.5], ["Ga", "2d", 0, 0.5, 0.75], ["Te", "8g", 0.2273, 0.2377, 0.1299]], "relaxed_in": "r²SCAN+rVV10", "starting_structure": "a calculated one from the Materials Project"}, "values": {"mean_charges_e": {"Cu": 0.21, "In": 0.79, "Ga": 0.68, "Te": -0.47}, "mean_basin_volumes_Å3": {"Cu": 17.0, "In": 24.1, "Ga": 18.4, "Te": 37.5}}, "ground_state": {"method": "r²SCAN+rVV10", "program": "our DFT code", "energy_above_hull_meV_per_atom": 4, "magnetic_order": "none"}, "run_times": {"this_property": ["Our DFT code, r²SCAN+rVV10 single point with Bader charges (8 atoms, 200 k-points): 49 s on 4 vCPUs (AMD EPYC)."]}}